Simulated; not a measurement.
{"material": "amorphous Al₆₄Zn₂₉Ca₇ oxide", "family": "silicate glasses and oxynitrides", "design": {"base": "Al", "second": "Ca", "second_percent": 7, "third": "Zn", "third_percent": 29, "fourth": null, "fourth_percent": 0, "nitrogen": 0}, "nominal_atomic_percent": {"Al": 27.59, "Ca": 3.02, "O": 56.9, "Zn": 12.5}, "method": "One cell of this glass, which learned potentials quenched from the melt and DFT then relaxed. One cell's values scatter about the glass's. Springs kept the hot anions from pairing. So fast a quench leaves more disorder than a real glass has, and the composition may really crystallise or unmix. VASP then calculated the cells in r²SCAN+rVV10 at one k-point, without spin. A cell counts as relaxed if no force is over 0.15 eV/Å. A learned potential proposes how the ions follow a strain or a field, and directions in which it slides are pinned. That can leave one cell's modulus a fifth too high. The moduli are Voigt's averages, an upper bound. Neighbours are counted within 1.32 times the cation's usual distance to its three nearest anions, and their means are over the cations. The mean bond length averages each kind of bond's median. The formation energy is from the elements' crystals and molecules, whose runs had their own cutoff and k-meshes, with no correction. The electrons' responses are plain r²SCAN's. The spectrum is of independent electrons on a finer mesh, with the empty bands raised by HSE06's shift. Tauc's line is fitted where α is 30,000 to 200,000 per cm, and no gap is given where it ends well below the cells' lowest transitions. The index is at 633 nm, from ε∞ in a finite field, with that spectrum's dispersion.", "check_against_measurements": {"summary": "Against measurements on dense films and bulk glasses of oxides and oxynitrides, this method's mean error, and its root-mean-square error in a change, were: density 1% low and 5% (45 cases); Young's modulus 18% low and 21% (29 cases); index 1% high and 3% (34 cases); dielectric constant κ 3% low and 37% (76 cases); Tauc gap 13% low and 23% (31 cases, and 1 with no value). Over amorphous materials of all sorts, they were 1% high and 2% for 50 bond lengths, and 1% high and 13% for 53 coordination numbers. No formation energy or thermal conductivity was compared.", "properties": {"density": {"bar": "met", "least_change_taken_as_resolved": "12%"}, "Young's modulus": {"bar": "missed, with an error in a change of 21% (23% among films), against a bar of 11% and 64% for predicting no change", "least_change_taken_as_resolved": "26%"}, "refractive index": {"bar": "missed, with an error in a change of 4.1% among films, against a bar of 3.5% and 19% for predicting no change", "least_change_taken_as_resolved": "7%"}, "dielectric constant κ": {"bar": "missed, with an error in a change of 37% (45% among films), against a bar of 15% and 90% for predicting no change", "least_change_taken_as_resolved": "45%"}, "Tauc gap": {"bar": "missed, with an error in a change of 23%, against a bar of 9% and 39% for predicting no change", "least_change_taken_as_resolved": "26%"}, "mean bond length": {"bar": "missed, with an error in a change of 2.7% among films, against a bar of 2% and 22% for predicting no change", "least_change_taken_as_resolved": "4%"}, "mean coordination number": {"bar": "missed, with an error in a change of 13% (15% among films), against a bar of 10% and 69% for predicting no change", "least_change_taken_as_resolved": "17%"}}}, "atoms_in_the_cell": {"Al": 28, "Ca": 3, "O": 58, "Zn": 13}, "density_g_per_cm3": 3.686, "youngs_modulus_gpa": 112.019, "mean_coordination": 4.409, "mean_bond_length_angstrom": 1.892, "formation_energy_ev_per_atom": -2.803, "bulk_modulus_gpa": 98.577, "shear_modulus_gpa": 42.736, "failures": [], "structure_from_the_learned_potential": {"cubic_cell_side_angstrom": 10.627, "positions_angstrom": {"Al": [[2.57, 6.079, 9.268], [3.048, 8.009, 1.074], [4.362, 0.052, 0.713], [9.756, 4.232, 3.5], [4.254, 4.23, 5.167], [3.345, 0.764, 8.661], [0.312, 10.414, 9.6], [6.897, 2.803, 3.866], [8.15, 6.25, 1.522], [10.429, 7.091, 5.26], [6.295, 10.113, 7.905], [4.852, 5.259, 8.025], [0.27, 1.589, 7.509], [0.976, 2.256, 2.765], [6.884, 10.542, 4.99], [5.927, 8.357, 2.431], [7.918, 5.097, 9.257], [0.033, 6.983, 9.228], [9.448, 1.148, 1.492], [3.653, 1.108, 3.64], [3.815, 9.536, 6.317], [2.611, 3.578, 7.586], [8.301, 1.739, 9.019], [0.099, 7.181, 2.346], [5.307, 5.515, 3.087], [9.749, 1.576, 4.966], [2.51, 7.235, 6.752], [6.605, 0.354, 2.084]], "Ca": [[8.223, 8.944, 0.028], [3.921, 3.255, 0.647], [7.285, 3.091, 6.689]], "O": [[4.193, 7.999, 2.396], [6.807, 7.366, 1.18], [0.557, 3.257, 4.215], [1.338, 6.627, 8.019], [8.351, 10.376, 1.887], [8.335, 1.619, 0.128], [5.215, 4.193, 6.7], [9.484, 2.427, 6.586], [6.95, 1.11, 8.066], [2.095, 0.87, 2.956], [2.703, 4.513, 6.108], [2.225, 9.004, 6.881], [10.528, 8.723, 9.526], [6.215, 9.516, 6.21], [9.881, 8.133, 6.531], [3.56, 6.821, 10.559], [4.116, 1.277, 10.14], [1.579, 8.075, 2.077], [6.022, 4.298, 4.221], [9.928, 3.104, 1.843], [7.206, 6.487, 6.384], [0.928, 3.238, 7.841], [8.569, 3.04, 4.338], [5.9, 9.798, 0.906], [3.486, 2.075, 7.504], [1.03, 5.904, 10.327], [0.432, 5.496, 2.803], [8.364, 5.313, 2.983], [9.489, 7.293, 1.142], [6.33, 1.619, 5.102], [4.695, 0.939, 2.22], [6.18, 6.99, 3.672], [4.006, 7.897, 5.602], [0.504, 0.741, 5.947], [6.969, 2.102, 2.301], [2.973, 9.653, 0.496], [5.267, 4.889, 1.489], [8.179, 3.488, 8.676], [1.97, 3.213, 1.622], [3.916, 0.077, 5.043], [3.864, 2.677, 4.41], [4.46, 10.204, 7.894], [8.597, 0.138, 5.0], [9.814, 5.406, 5.281], [6.187, 5.528, 9.106], [6.411, 9.781, 3.462], [10.216, 1.026, 3.188], [3.73, 5.468, 3.914], [3.809, 6.649, 7.874], [10.003, 7.972, 3.771], [0.169, 0.308, 0.654], [7.247, 8.903, 8.681], [8.06, 4.972, 0.358], [9.072, 6.333, 8.78], [3.389, 4.443, 8.986], [9.765, 0.788, 8.669], [1.591, 0.553, 8.645], [1.579, 6.877, 5.177]], "Zn": [[0.454, 9.587, 6.499], [5.872, 7.583, 5.647], [7.958, 3.274, 1.075], [8.24, 7.715, 7.532], [1.49, 10.117, 1.801], [7.702, 5.816, 4.708], [10.381, 4.163, 6.607], [0.756, 4.524, 0.991], [1.739, 4.89, 4.366], [9.303, 9.747, 3.512], [4.556, 1.69, 6.027], [5.457, 6.267, 0.143], [3.117, 7.416, 3.924]]}}, "structure_relaxed_by_dft": {"cubic_cell_side_angstrom": 10.614, "positions_angstrom": {"Al": [[2.568, 6.07, 9.253], [3.04, 7.998, 1.07], [4.359, 0.046, 0.703], [9.741, 4.224, 3.495], [4.251, 4.228, 5.156], [3.336, 0.759, 8.653], [0.311, 10.402, 9.584], [6.883, 2.805, 3.868], [8.143, 6.245, 1.513], [10.416, 7.083, 5.257], [6.277, 10.089, 7.903], [4.851, 5.253, 8.011], [0.268, 1.598, 7.507], [0.978, 2.244, 2.771], [6.88, 10.525, 4.992], [5.924, 8.348, 2.434], [7.91, 5.092, 9.235], [0.035, 6.97, 9.217], [9.433, 1.157, 1.489], [3.651, 1.106, 3.637], [3.81, 9.517, 6.305], [2.604, 3.572, 7.575], [8.28, 1.73, 9.006], [0.098, 7.167, 2.342], [5.306, 5.504, 3.08], [9.746, 1.591, 4.96], [2.51, 7.227, 6.741], [6.602, 0.353, 2.081]], "Ca": [[8.225, 8.951, 0.034], [3.924, 3.249, 0.656], [7.277, 3.081, 6.684]], "O": [[4.189, 8.004, 2.39], [6.804, 7.363, 1.182], [0.545, 3.241, 4.216], [1.336, 6.619, 8.008], [8.343, 10.368, 1.894], [8.306, 1.61, 0.128], [5.208, 4.179, 6.689], [9.47, 2.437, 6.583], [6.934, 1.101, 8.047], [2.089, 0.854, 2.963], [2.702, 4.507, 6.096], [2.217, 8.996, 6.865], [10.517, 8.711, 9.506], [6.206, 9.496, 6.208], [9.862, 8.129, 6.519], [3.552, 6.804, 10.55], [4.117, 1.28, 10.125], [1.579, 8.063, 2.083], [6.014, 4.298, 4.221], [9.914, 3.096, 1.833], [7.198, 6.464, 6.381], [0.921, 3.246, 7.849], [8.557, 3.04, 4.331], [5.9, 9.789, 0.899], [3.468, 2.064, 7.491], [1.028, 5.888, 10.314], [0.433, 5.483, 2.801], [8.357, 5.306, 2.971], [9.482, 7.287, 1.134], [6.325, 1.614, 5.097], [4.686, 0.926, 2.215], [6.172, 6.98, 3.666], [3.998, 7.876, 5.601], [0.509, 0.758, 5.941], [6.949, 2.102, 2.302], [2.966, 9.638, 0.474], [5.284, 4.874, 1.482], [8.16, 3.477, 8.669], [1.974, 3.198, 1.633], [3.923, 0.075, 5.036], [3.864, 2.674, 4.402], [4.446, 10.18, 7.89], [8.591, 0.148, 5.001], [9.802, 5.4, 5.271], [6.184, 5.521, 9.092], [6.408, 9.769, 3.46], [10.199, 1.03, 3.184], [3.728, 5.465, 3.901], [3.804, 6.642, 7.865], [9.985, 7.957, 3.764], [0.161, 0.309, 0.647], [7.226, 8.882, 8.687], [8.068, 4.971, 0.347], [9.069, 6.32, 8.758], [3.389, 4.437, 8.966], [9.745, 0.785, 8.658], [1.582, 0.563, 8.634], [1.575, 6.871, 5.17]], "Zn": [[0.447, 9.587, 6.487], [5.865, 7.563, 5.639], [7.916, 3.277, 1.068], [8.224, 7.717, 7.518], [1.484, 10.101, 1.794], [7.706, 5.822, 4.697], [10.351, 4.179, 6.626], [0.75, 4.505, 0.988], [1.738, 4.871, 4.357], [9.306, 9.739, 3.514], [4.562, 1.687, 6.03], [5.454, 6.274, 0.136], [3.095, 7.419, 3.915]]}}, "run_times": ["melt and quench on the learned potential PET-MAD-S 1.6 (with VASP's single points, to correct its pressure), 6 runs (100 to 102 atoms): 4,156 to 5,986 s each on 4 vCPUs (AMD EPYC, Intel Xeon).", "r²SCAN+rVV10 relaxation in VASP, 6 runs (100 to 102 atoms): 501 to 1,098 s each on 16 vCPUs (AMD EPYC, Intel Xeon).", "r²SCAN response to a field in VASP, 4 runs (100 to 102 atoms): 1,150 to 2,281 s each on 16 vCPUs (AMD EPYC).", "r²SCAN+rVV10 force constants in VASP, 4 runs (100 to 102 atoms): 1,065 to 1,256 s each on 16 vCPUs (AMD EPYC, Intel Xeon).", "r²SCAN+rVV10 elastic constants in VASP, 6 runs (100 to 102 atoms): 1,490 to 3,148 s each on 16 vCPUs (AMD EPYC, Intel Xeon).", "HSE06 levels in VASP, 4 runs (100 to 102 atoms): 110 to 272 s each on 16 vCPUs (AMD EPYC, Intel Xeon).", "r²SCAN optical spectrum in VASP, 4 runs (100 to 102 atoms): 599 to 802 s each on 16 vCPUs (AMD EPYC)."]}